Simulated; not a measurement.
{"formula": "Sr2Zr7O16", "space_group": "R-3", "property": "elastic stiffness", "method": {"name": "r²SCAN, from the stresses under strains of about 1% with the atoms relaxed, at 0 K", "program": "dft", "known_error": "In our tests of r²SCAN on semiconductors and insulators without moments, the bulk modulus was typically 6% from the measured one (167 crystals), and the shear modulus 4%, mostly too high (57)."}, "notes": ["The constants are the independent ones, in Voigt's notation, with x along a and y in the plane of a and b.", "The first three moduli are a polycrystal's, as Hill's means of Reuss's and Voigt's bounds, and they give the sound speeds and the Debye temperature. The hydrostatic bulk modulus is a single crystal's, in the limit of zero pressure. The minimum conductivity is Cahill's estimate of what vibrations alone would carry in the same solid fully disordered, at high temperature, and isn't the crystal's.", "An elastically stable crystal can still have unstable vibrations.", "The remaining notes are on the crystal's structure and ground state.", "The gap in r²SCAN is typically 20 to 30% too narrow, by our tests."], "structure": {"cell": {"a": 6.417, "c": 26.834}, "sites": [["Sr", "6c", 0, 0, 0.3335], ["Zr", "3a", 0, 0, 0], ["Zr", "18f", 0.0016, 0.3715, 0.885], ["O", "6c", 0, 0, 0.2368], ["O", "6c", 0, 0, 0.4283], ["O", "18f", 0.0056, 0.2802, 0.9577], ["O", "18f", 0.0134, 0.2898, 0.1367]], "relaxed_in": "r²SCAN", "starting_structure": "a calculated one from the Materials Project"}, "values": {"bulk_modulus_GPa": 187, "shear_modulus_GPa": 92.2, "young_modulus_GPa": 237, "poisson_ratio": 0.29, "elastically_stable": true, "elastic_constants_GPa": {"C11": 300, "C12": 129, "C13": 125, "C33": 323, "C44": 100, "C14": 1.2, "C15": 15.0}, "density_g_per_cm3": 5.57, "hydrostatic_bulk_modulus_GPa": 187, "bulk_modulus_bounds_GPa": [187, 187], "shear_modulus_bounds_GPa": [90.9, 93.4], "universal_anisotropy_index": 0.14, "bulk_over_shear_modulus": 2.03, "young_moduli_along_x_y_z_GPa": [222, 222, 251], "linear_compressibilities_along_x_y_z_per_TPa": [1.84, 1.84, 1.67], "longitudinal_sound_speed_km_per_s": 7.46, "transverse_sound_speed_km_per_s": 4.07, "mean_sound_speed_km_per_s": 4.54, "debye_temperature_K": 578, "minimum_lattice_thermal_conductivity_W_per_m_K": 1.6}, "ground_state": {"method": "r²SCAN", "program": "dft", "energy_above_hull_meV_per_atom": 0, "magnetic_order": "none"}, "run_times": {"this_property": ["r²SCAN relaxation in a fixed cell for the elastic constants, 5 runs (25 atoms, 81 k-points): from 12 s (4 steps) to 2.0 min (6 steps) on 16 vCPUs, summing to 4.3 min."]}}